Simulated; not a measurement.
{"formula": "Ca2BN2Cl", "space_group": "Pnma", "property": "Seebeck coefficient against doping and temperature", "of": {"carriers": "holes"}, "method": {"name": "Boltzmann equation at a constant relaxation time, on r²SCAN's bands with spin–orbit coupling", "program": "The DFT code and BoltzTraP2 26.3.1", "known_error": "In our only tests with gaps over 1 eV in r²SCAN, on three oxides and TiCoSb, whose gaps reach 2.2 eV, it fell short of all 14 measured coefficients, typically by a third. Our checks add no k-points between the lines that a note describes, so a value can occasionally be off by several times what they show, above all where many bands cross near an edge, as in a supercell."}, "notes": ["Each mass is that of one parabolic band with as many holes and the same conductivity or Seebeck coefficient.", "The values without an axis are for grains of all orientations side by side.", "While one sign of carrier conducts, the coefficient depends on how the relaxation time changes with energy, and not on its length. The second set of values has scattering in proportion to the density of states, which in doped crystals missed measurements by more, nearly always falling short, and sometimes had the wrong sign.", "Doping only moves the Fermi level in the static crystal's bands, which is crude at 10²¹ per cm³. Phonon drag and polarons are left out, and whether the crystal can be so doped or so heated isn't calculated.", "The remaining notes are on the crystal's structure and ground state.", "The gap in r²SCAN is typically 20 to 30% too narrow, by our tests."], "caution": "Some of these results are doubtful; see the notes after them.", "structure": {"cell": {"a": 11.639, "b": 3.889, "c": 8.989}, "sites": [["Ca", "4c", 0.0898, 0.25, 0.1091], ["Ca", "4c", 0.17, 0.25, 0.5502], ["B", "4c", 0.3346, 0.25, 0.3185], ["N", "4c", 0.2871, 0.25, 0.1837], ["N", "4c", 0.3775, 0.25, 0.4575], ["Cl", "4c", 0.4387, 0.25, 0.8471]], "relaxed_in": "r²SCAN", "starting_structure": "a measured one from the Crystallography Open Database"}, "values": {"net_doping_per_cm3": [1e+18, 1e+19, 1e+20, 1e+21], "seebeck_coefficient_microvolt_per_K": {"300 K": [717, 519, 323, 143], "600 K": [791, 593, 395, 199], "900 K": [830, 631, 433, 236]}, "seebeck_coefficient_with_scattering_by_density_of_states_microvolt_per_K": {"300 K": [640, 442, 248, 82], "600 K": [739, 541, 344, 153], "900 K": [793, 595, 397, 202]}, "seebeck_coefficient_by_axis_microvolt_per_K": {"a": {"300 K": [718, 520, 324, 144], "600 K": [790, 591, 393, 197], "900 K": [824, 625, 427, 228]}, "b": {"300 K": [720, 522, 326, 139], "600 K": [790, 592, 394, 198], "900 K": [835, 637, 438, 242]}, "c": {"300 K": [710, 512, 317, 139], "600 K": [798, 599, 401, 209], "900 K": [847, 648, 450, 255]}}, "conductivity_over_relaxation_time_1e18_per_ohm_m_s": {"300 K": [0.0089, 0.089, 0.87, 7.4], "600 K": [0.0054, 0.054, 0.53, 4.8], "900 K": [0.0038, 0.038, 0.37, 3.5]}, "conductivity_over_relaxation_time_by_axis_1e18_per_ohm_m_s": {"a": {"300 K": [0.018, 0.18, 1.8, 15], "600 K": [0.011, 0.11, 1.1, 9.7], "900 K": [0.0075, 0.075, 0.74, 6.8]}, "b": {"300 K": [0.004, 0.04, 0.39, 3.4], "600 K": [0.0024, 0.024, 0.24, 2.1], "900 K": [0.0017, 0.017, 0.17, 1.6]}, "c": {"300 K": [0.0048, 0.047, 0.46, 3.8], "600 K": [0.0029, 0.028, 0.28, 2.5], "900 K": [0.0021, 0.021, 0.21, 2.0]}}, "fermi_level_below_the_valence_band_top_eV": {"300 K": [-0.15, -0.09, -0.03, 0.04], "600 K": [-0.37, -0.25, -0.13, -0.01], "900 K": [-0.61, -0.44, -0.26, -0.07]}, "conductivity_mass_in_electron_masses": {"300 K": [3.2, 3.2, 3.2, 3.8], "600 K": [5.2, 5.2, 5.3, 5.9], "900 K": [7.5, 7.5, 7.6, 8.2]}, "seebeck_mass_in_electron_masses": {"300 K": [5.6, 5.7, 5.7, 5.7], "600 K": [5.0, 5.0, 5.0, 4.8], "900 K": [4.5, 4.5, 4.5, 4.3]}, "highest_power_factor_over_relaxation_time_1e10_W_per_m_K2_s": {"300 K": 15, "600 K": 19, "900 K": 19}, "doping_at_that_power_factor_per_cm3": {"300 K": 7e+20, "600 K": 1e+21, "900 K": 1e+21}, "seebeck_coefficient_at_that_power_factor_microvolt_per_K": {"300 K": 168, "600 K": 199, "900 K": 236}, "gap_of_these_bands_eV": 3.89}, "ground_state": {"method": "r²SCAN", "program": "dft", "energy_above_hull_meV_per_atom": 0, "magnetic_order": "none"}, "notes_on_the_results": {"notes": ["The bands have a gap of 3.89 eV, against a gap of 3.89 eV without spin–orbit coupling.", "Within 0.3 eV of their top, the valence bands have maxima at the zone-boundary point k = (0, 0.5, 0.5) (one valley, shared by 2 bands), at Γ (one valley, 0.04 eV lower), at the zone-boundary point k = (0.5, 0, 0.5) (one valley, 0.19 eV lower), at the zone-boundary point k = (0.5, 0.5, 0) (one valley, 0.20 eV lower) and further off at other points. Here k is in the reciprocal axes of the conventional cell. Valleys with a barrier of under 15 meV between them count as one. Where two bands cross, the interpolation can make the crossing look like a valley.", "The sums count the calculated bands' states within 1.2 eV of the band edges, with BoltzTraP2's limit on the Fermi function's argument (fd._FD_XMAX) set to 60. For the second set, our script finds the mean squared velocity at each energy in bins of 0.005 meV, on up to eight randomly shifted k-meshes.", "BoltzTraP2 interpolated the bands from 298 k-points that symmetry leaves distinct, and misses further points near the edges by about 1 meV. The crystal's lattice planes lie up to 11.6 Å apart, so each k-point near a band edge was put on a line of 12 across the zone, at right angles to those planes. As a check, the sums were repeated with lines of half as many, and with a Fourier series that is smoother from one line to the next, each time with other random shifts. That changes the given tables of Seebeck coefficients and conductivities by 3% or less, with a coefficient's size taken as at least 86 μV/K and at most 500.", "The highest power factor is sought among the dopings of 10¹⁷ to 10²¹ per cm³ that give the coefficient the carriers' own sign, and leave the Fermi level within 0.5 eV of the gap. At 600 and 900 K it is still rising at one of those limits."]}, "run_times": {"this_property": ["r²SCAN+SOC single point with band energies, 3 runs (24 atoms, 24 k-points): from 13 s (bands at 14 k-points) to 58 s (bands at 91 k-points) on 16 vCPUs, summing to 2.1 min.", "r²SCAN+SOC single point with band energies (24 atoms, 24 k-points, bands at 201 k-points): 2.5 min on 16 vCPUs (Intel Xeon).", "BoltzTraP2, band interpolation and Boltzmann transport, 3 runs (24 atoms, 14 bands): from 11 s to 15 s (both of those: 298 irreducible k-points) on 4 vCPUs (AMD EPYC), summing to 38 s.", "BoltzTraP2, band interpolation and search for valleys (24 atoms, 14 bands, 103 irreducible k-points): 2 s on 4 vCPUs (AMD EPYC).", "Together these used 77 vCPU-minutes."]}}